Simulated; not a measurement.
{"fragment": "Mo(OH)Cl4", "formula": "MoHOCl4", "face": "Mo(321)", "about": "Part of a network of reactions for the thermal atomic layer deposition of Mo on itself. The slab was cut from the crystal at rev-vdW-DF2's lattice (a = 3.149 Å), and is 8.2 Å thick, with its lowest 45% of atoms held. It has narrow (110) terraces, between close-packed steps. In rev-vdW-DF2's tests of this slab with Cl, CO and an adatom, a finer k-mesh than the energies' moved an energy of adsorption by up to 0.02 eV (0.9%), a wider cell (where the site was the same) by 0.010 eV (0.5%), and more held layers by 0.007 eV (0.4%), where the percentages are of those energies' mean size.", "method": "Plane-wave PAW DFT. rev-vdW-DF2 made the structures and vibrations, from starts that learned potentials proposed, and r²SCAN+rVV10, optB88-vdW and RPBE are single points on those structures. optB88-vdW is close kin to rev-vdW-DF2, so their agreement shows little, and RPBE has no dispersion, so it binds large fragments too weakly. A star marks what is adsorbed. Each fragment is alone in its cell on a clean face, where a film that grows is crowded and rough. Energies are electronic, with no zero-point energy unless they say so. The slab is Mo66, with its lowest 30 atoms held, in a cell of 1.11 nm² by 25 Å, with a dipole correction. Its k-mesh is 2×2 shifted for structures and 3×3 for energies, which are extrapolated from a Gaussian smearing of 0.2 eV. Each energy had a search for lower electronic states. rev-vdW-DF2's also tested for a magnet, and the other methods have spin only where it found one. Free molecules and solids were relaxed in rev-vdW-DF2 too, in cells and meshes of their own, and each method has one cutoff for them and the slab. Atoms count as bonded within 1.22 times the sum of their covalent radii plus 0.1 Å, and hollows of different stacking aren't told apart. Wavenumbers are with the slab held still, so by the reduced mass the stretch of a bond to one of its atoms is too low, by up to about half where that atom is much the lighter.", "search": "The learned potential PET-MAD relaxed 112 starts, which were made by docking it at random sites. It then tried 96 changes to the lowest. Another learned potential relaxed 144 more starts. DFT relaxed 4 of the proposed structures.", "known_errors": ["Against 9 binding energies of H, O and small molecules on Ru, Rh and Ir, derived from measurements, the mean absolute error was 0.33 eV (29% of the mean size) in rev-vdW-DF2, 0.49 (43%) in r²SCAN+rVV10, 0.33 (29%) in optB88-vdW and 0.29 (25%) in RPBE. In rev-vdW-DF2, all of them were too strong. RPBE's error is mostly that of NH₃ and two alkanes, which it binds too weakly or not at all. In rev-vdW-DF2, 7 differences between them of over 0.2 eV (0.61 on average) were 25% off, and 100% had the right sign. So rev-vdW-DF2 missed our pass mark (0.2 eV and 25%, with differences under 50% off and 85% right in sign). Trends between faces are barely tested. No measured case had a halogen, a precursor or a large ligand, or was on Mo or a compound.", "In all 26 whole reactions that were checked against tabulated enthalpies (of metal halides, carbonyls and RuO₄), all four methods put the way from the gaseous precursor to the film too far uphill, by a mean 1.6 to 1.9 eV a molecule (47% to 57% of the mean size). Their spread doesn't show this error, and how it's shared among the steps is unknown.", "A random 75 early fragments were searched again, about three times as hard and from another seed. In rev-vdW-DF2 that found a state over 0.1 eV lower (3% of a mean formation energy) in 6 of them, by at most 0.8 eV. The larger ones among them had had about 50 to 65 starts on PET-MAD, where later ones have 112."], "first_starts_that_became_something_else_on_PET-MAD": {"Mo(OH)Cl3* + Cl*": 28, "Mo(OH)Cl* + 3 Cl*": 28, "Mo(OH)Cl2* + 2 Cl*": 21, "Mo(OH)* + 4 Cl*": 6, "others": 9}, "formation_energy_eV": {"reaction": "Mo(solid) + 4 HCl(g) + H2O(g) → Mo(OH)Cl4* + 2.5 H2(g)", "rev-vdW-DF2": -7.39, "r²SCAN+rVV10": -8.09, "optB88-vdW": -7.65, "RPBE": -5.02, "range": "3.07 eV, 44% of their mean size (0.70 eV without RPBE)", "signs": "agree"}, "in_rev-vdW-DF2": {"bonded": "Mo to 4 Mo; Cl to 2 Mo (×3); O to 2 Mo", "bonds_to_the_slab_Å": {"Mo1–Mo(s)": [2.63, 2.67, 2.94, 3.19], "Cl3–Mo(s)": [2.44, 2.7], "Cl4–Mo(s)": [2.49, 2.7], "Cl5–Mo(s)": [2.42, 2.56], "O6–Mo(s)": [2.19, 2.19]}, "own_bonds_Å": {"Mo1–Cl2": 2.43, "Mo1–Cl3": 2.56, "Mo1–Cl4": 2.5, "Mo1–Cl5": 2.57, "Mo1–O6": 2.15, "O6–H7": 0.99}, "bader_charge_e": -1.79, "bader_charges_e": {"Mo1": 1.05, "Cl2": -0.57, "Cl3": -0.56, "Cl4": -0.57, "Cl5": -0.55, "O6": -1.17, "H7": 0.57}, "work_function_eV": {"clean": 4.45, "with_it": 5.08}, "d_band_centre_of_the_bonded_atoms_when_clean_eV": -0.19, "largest_move_of_a_slab_atom_Å": 0.18, "wavenumbers_cm-1": "62 67 79 83 120 131 143 145 196 224 239 250 252 261 280 293 411 438 673 887 3364", "poses_and_their_eV_above_it_on_the_structures_mesh": [["Mo to 4 Mo; Cl to 2 Mo (×3); O to 2 Mo", 0.0], ["Mo to 4 Mo; Cl to 2 Mo (×3); O to 2 Mo", 0.02]], "structure_Å": "Mo1 0.00 0.00 1.24; Cl2 0.81 0.22 3.53; Cl3 -2.35 -0.26 2.22; Cl4 0.10 2.48 1.53; Cl5 0.05 -2.45 2.01; O6 2.13 0.00 1.00; H7 2.47 0.32 1.87; Mo(s) -1.52 0.82 -1.44; Mo(s) 0.44 -1.05 -1.46; Mo(s) 1.41 1.37 -0.56; Mo(s) -1.57 -1.80 0.14; Mo(s) -3.51 0.08 0.09; Mo(s) -0.56 3.32 -0.73; Mo(s) 0.50 -3.75 0.02; Mo(s) 3.43 -0.50 -0.70"}, "doubts": ["Some of these results are doubtful; see the notes after them."], "notes_on_the_results": {"doubts": ["In DFT 1 of its 4 starts didn't stay whole, and the lowest of those became MoCl* + OH* + 3 Cl*, so this minimum may be a high and short-lived one, whose energy is no guide to how strongly the face binds it."]}, "run_times": ["a search for a fragment's poses with the learned potential PET-MAD (73 atoms): 699 s on 16 vCPUs (AMD EPYC).", "relaxations with a learned potential, and not DFT (73 atoms): 34 s on one shared H100.", "rev-vdW-DF2 relaxation of a slab, 5 runs (66 to 73 atoms): 29 to 307 s each on 16 vCPUs (AMD EPYC).", "rev-vdW-DF2 single point on a slab, with a search for lower electronic states, 3 runs (66 to 73 atoms): 16 to 398 s each on 16 vCPUs (AMD EPYC).", "r²SCAN+rVV10 single point on a slab, with a search for lower electronic states, 2 runs (66 to 73 atoms): 117 to 198 s each on 16 vCPUs (AMD EPYC).", "optB88-vdW single point on a slab, with a search for lower electronic states, 2 runs (66 to 73 atoms): 36 to 89 s each on 16 vCPUs (AMD EPYC).", "RPBE single point on a slab, with a search for lower electronic states, 2 runs (66 to 73 atoms): 34 to 62 s each on 16 vCPUs (AMD EPYC).", "rev-vdW-DF2 force constants of an adsorbate by finite differences in the DFT code, 2 runs (73 atoms): 385 to 466 s each on 16 vCPUs (AMD EPYC)."]}